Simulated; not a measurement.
{"formula": "Ba5Hg", "space_group": "C2/m", "property": "Bader charges", "method": {"name": "r²SCAN, with Bader's analysis of the density", "program": "our DFT code", "known_error": "In our tests on over 100 crystals, our DFT code's and VASP's mean charges of an element differed by 0.01 e in the median, and by about 0.3 e at most, in perchlorates, where our DFT code's match a calculation with all the electrons."}, "notes": ["Sites are numbered by element in the order of the structure's list, and are given only where an element's atoms differ by 0.05 e or more.", "A Bader charge is not an oxidation state: in a salt it's usually smaller, and in an alloy it also counts how the atoms share the space.", "Our own script averages the atoms' charges, and gives any maximum of the density on a bond between two like atoms of a non-metal or metalloid to those atoms.", "Electrons between the atoms, as in an electride, count as an atom's unless the density has a maximum there.", "The values leave out spin–orbit coupling."], "caution": "The crystal's structure or ground state is in some doubt; see the notes after the results.", "structure": {"cell": {"a": 15.377, "b": 4.363, "c": 10.933, "beta": 114.3}, "sites": [["Ba", "2a", 0, 0, 0], ["Ba", "4i", 0.3381, 0, 0.2283], ["Ba", "4i", 0.3743, 0, 0.6239], ["Hg", "2c", 0, 0, 0.5]], "relaxed_in": "r²SCAN", "starting_structure": "a calculated one, made by putting other elements into a structure from the Materials Project or the Crystallography Open Database and relaxing it with the learned potential PET-OMat"}, "values": {"mean_charges_e": {"Ba": 0.37, "Hg": -1.86}, "charges_of_unlike_sites_e": {"Ba1": 0.07, "Ba2": 0.48, "Ba3": 0.41}, "mean_basin_volumes_Å3": {"Ba": 55.5, "Hg": 56.7}}, "ground_state": {"method": "r²SCAN", "program": "our DFT code", "energy_above_hull_meV_per_atom": 14, "magnetic_order": "antiferromagnetic", "kind_of_order_is_decided_in_this_method": false}, "notes_on_the_results": {"notes": ["The remaining notes are on the crystal's structure and ground state.", "The magnetic order is undecided, since the states that were compared may fill their orbitals differently. Only some starts reach its moments, and DFT often gives such a metal moments that the real one lacks, so this one's may not be real."]}, "run_times": {"this_property": ["Our DFT code, r²SCAN single point with Bader charges, 2 runs (12 atoms, 144 k-points, spin-polarised): 5.5 to 8.0 min each on 16 vCPUs (Intel Xeon)."]}}